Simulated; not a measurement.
{"formula": "Ba3ZnNb2O9", "space_group": "P-3m1", "property": "point defect", "of": {"defect": "Nb vacancy"}, "method": {"name": "DD-RSH-CAM supercell at one k-point, with the atoms held where r²SCAN left them after a search in PBEsol, and corrected for its size", "program": "VASP 6.6.1, with our DFT code for the band gap and the permittivities, and pydefect 0.10.1 for the correction"}, "notes": ["Charges from +3 to −5 were calculated, in a supercell of 90 atoms whose images lie 10.0 Å apart. There, at one mean-value k-point, away from Γ, VASP relaxed 71 defect structures with PBEsol, and then, with r²SCAN, the best at each charge that the defect held. A relaxation stops, often at its first step in the second functional, once it is predicted to gain under 4 meV more in the first or 8 meV in the second, and that gain is counted. One that runs out of steps may have up to 50 meV left. The size correction (after Kumagai and Oba) uses a static permittivity of 36 to 60 by axis.", "Each charge's spin was chosen at a k-point that splits degenerate levels, and in PBEsol unless another came close there, so a higher one may be the true one. Only the nearest neighbours are listed, so longer bonds may be left out.", "The remaining notes are on the crystal's structure and ground state.", "In a wide-gap oxide of Ti, V, Nb, Ta, Mo or W, the gap in r²SCAN is typically 0 to 15% below the measured edge of absorption, by our tests."], "caution": "Some of these results are doubtful; see the notes after them.", "values": {"host_band_gap_eV": 5.37, "stable_charges": null, "transition_levels": [{"charges": "+3/0", "above_valence_band_eV": null, "below_conduction_band_eV": null}, {"charges": "0/-1", "above_valence_band_eV": 2.58, "below_conduction_band_eV": 2.79}, {"charges": "-1/-5", "above_valence_band_eV": 3.04, "below_conduction_band_eV": 2.32}]}, "structure": {"cell": {"a": 5.789, "c": 7.11}, "sites": [["Ba", "1a", 0, 0, 0], ["Ba", "2d", "1/3", "2/3", 0.3352], ["Zn", "1b", 0, 0, 0.5], ["Nb", "2d", "1/3", "2/3", 0.8227], ["O", "3e", 0.5, 0, 0], ["O", "6i", 0.1722, 0.8278, 0.6757]], "relaxed_in": "r²SCAN", "starting_structure": "a calculated one from the Materials Project"}, "ground_state": {"method": "r²SCAN", "program": "our DFT code", "energy_above_hull_meV_per_atom": 0, "magnetic_order": "none"}, "notes_on_the_results": {"notes": ["VASP then ran DD-RSH-CAM on ten of the defect's structures and on the perfect cell, with the atoms held. Those are the states that were stable in r²SCAN or might become so, and the hybrid hasn't tested any other charge. The valence-band top is the perfect cell's highest level, moved by r²SCAN's step from its k-point to the true top, and the gap of 5.4 eV is DD-RSH-CAM's by our DFT code. DD-RSH-CAM's share of exact exchange falls from 100% at short range to 21% at long range, which is the inverse of the crystal's electronic permittivity, and is half way between at 0.3 Å. Where a band edge is made of d levels whose shell isn't full, DD-RSH-CAM's gap can be far too wide: by 1 to 3 eV in the monoxides from MnO to NiO (Liu et al., 2020, J. Phys.: Condens. Matter 32, 015502). In our tests it is 0.7 eV too wide in TiO₂, whose shell is empty, and in LiCoO₂, whose cobalt has no moment, it is 6.5 eV where HSE06 gives 4.2.", "The study in r²SCAN has these doubts. The closed shell at a charge of +1 came out unstable beside a stable open one, from whose structure it wasn't started. So a lower form or spin of it may have been missed, and its energy and levels aren't settled. The hybrid ran only on its structures, so a level beside a charge of +1 isn't settled here either.", "As the Fermi level rises through the gap, the defect's charge seems to go from +3 to 0, then −1, then −5. (+3/0) isn't settled, and came out 1.90 eV above the valence-band top and 3.47 eV below the conduction-band bottom. It takes more than one electron at once (negative U), and there the charge +2 lies 0.02 eV higher and +1 lies 0.11 eV higher. (0/−1) lies 2.58 eV above the valence-band top and 2.79 eV below the conduction-band bottom. (−1/−5) lies 3.04 eV above the valence-band top and 2.32 eV below the conduction-band bottom. It takes more than one electron at once (negative U), and there the charge −2 lies 0.37 eV higher, −3 lies 0.69 eV higher and −4 lies 0.07 eV higher.", "Counting from the valence-band top, the study from r²SCAN's energies, in HSE06's gap of 4.4 eV, has (+3/0) at 1.15 eV; (0/−1) at 1.82 eV; (−1/−5) at 2.25 eV. That puts (+3/0) 3.20 eV, (0/−1) 2.53 eV and (−1/−5) 2.10 eV below HSE06's conduction-band bottom. Not all of that study's levels are settled.", "At a charge of −5, its 6 nearest O (at first 1.92 to 2.09 Å away) move about 0.25 Å outwards. At a charge of −1, one O atom nearby moves 1.6 Å, into the empty site, and then has 2 O at 1.50 Å. At a charge of 0, with one unpaired electron and 97% of the atoms' spin on three O, one O atom nearby moves 1.6 Å, into the empty site, and then has 2 O at 1.37 Å. At a charge of +3, with two unpaired electrons and 72% of the atoms' spin on three O, one O atom nearby moves 1.6 Å, and then has 2 O at 1.39 Å, while one other O atom moves 1.4 Å, and 5 atoms have between them formed 3 O–O bonds of 1.31 to 1.39 Å.", "At a charge of +2, DD-RSH-CAM leaves a force of 2.5 eV/Å, net of any in the perfect cell, on an atom of a localised state that misses being stable by 0.02 eV, so that state might gain up to some tenths of an eV by relaxing.", "At a charge of −3 or above, the vacancy's holes can bond the anions around it in many ways. So further starting structures brought those anions together, or moved one towards the empty site. The most promising new structures, if any, were also relaxed in r²SCAN, and count where it finds them clearly lower. A still lower one isn't ruled out. At a charge of −5 the correction for the cell's size is 1.6 eV. It takes the charge as a point, and hasn't been tested here at so high a charge, so what rests on that state is less sure than usual.", "In r²SCAN another spin lay about as low at a charge of +3. The hybrid wasn't run with that spin, so such a charge may be more stable than it seems here."], "on_the_method": {"known_error": "This sort of defect wasn't checked systematically, but donors' levels deeper than 0.1 eV were 0.4 eV from measured ones on average, and anion vacancies' 0.2 eV."}}, "run_times": {"this_property": ["Our DFT code, r²SCAN DFPT permittivity and Born charges with their ground state (15 atoms, 4×4×4 k-mesh, further k-points of its own for the field's response): 10 s on 16 vCPUs (AMD EPYC).", "Our DFT code, RPA@r²SCAN dielectric matrix at one q-point with its ground state (15 atoms, 9 k-points, 861 empty bands, 150 eV screening cutoff): 17 s on 16 vCPUs (AMD EPYC).", "Our DFT code, DD-RSH-CAM single point (15 atoms, 36 k-points): 28 s on 16 vCPUs (AMD EPYC).", "Our DFT code, DD-RSH-CAM's screened stand-in single point with band energies (15 atoms, 36 k-points, bands at 2 k-points): 46 s on 16 vCPUs (AMD EPYC).", "Our DFT code, r²SCAN single point (15 atoms, 4×4×4 k-mesh): 7 s on 4 vCPUs (AMD EPYC).", "Our DFT code, HSE06 single point with band energies (15 atoms, 36 k-points, bands at 2 k-points): 39 s on 16 vCPUs (AMD EPYC).", "Our DFT code, r²SCAN single point with band energies (15 atoms, 100 k-points, bands at 4 k-points): 12 s on 4 vCPUs (AMD EPYC).", "Our DFT code, r²SCAN DFPT Γ-point phonons, permittivity and Born charges with their ground state (15 atoms, 4×4×4 k-mesh, further k-points of its own for the field's response): 24 s on 16 vCPUs (AMD EPYC).", "pydefect, finite-size charge corrections, 93 runs: 2 to 9 s each on 4 vCPUs, summing to 4.8 min.", "Its runs, timed or not, include those on the perfect crystal, and the semilocal search for the defect's structures."]}}